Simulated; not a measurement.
{"formula": "Ag4GeO5", "space_group": "I4", "property": "orbital make-up of the electronic states", "method": {"name": "r²SCAN, with Löwdin's projections of the states", "program": "our DFT code", "known_error": "In our tests on 61 crystals, our DFT code and VASP agreed within 0.05 eV on a centre and 1 point on a share nine times in ten, but another choice of orbitals often changes a share by 10 to 60% of itself, and typically moves a centre by 0.1 eV, or by 0.3 for an early metal's d and 0.7 for a metal's p."}, "notes": ["Our DFT code projects the states on free atoms' orbitals, made orthogonal by Löwdin's method, and our own script averages over energy, so counts and shares are approximate.", "A shell's centre is the mean energy of the middle 80% of its filled states, over all its element's atoms, and its marks are the means around their 10% and 90% points. Its count includes its share of the bonds, so a formally empty shell has one too.", "What a shell has below the lowest energy that is counted, as in the 2s bands of N, O and F, is left out, so its count can be short.", "Energies are from the valence-band top, and states are counted down to −12 eV, or −17 for Ge 4s. A shell may have gaps between its marks, so its centre is a mean and needn't be a level. Weight in a distant band can pull a mark far out, and the centre too.", "The shares of the highest filled and the lowest empty state are means over any states that are degenerate with them. Those within 0.3 eV can differ, since a flatter band nearby can outweigh that state.", "The rest of the states lies in shells that aren't named, such as most elements' outer s, or in no orbital, as between the atoms. Most metals' empty p shells aren't projected on, so their neighbours' counts and shares take in part of that weight.", "The remaining notes are on the crystal's structure and ground state.", "r²SCAN puts Cu's and Ag's filled d levels too high, so such a compound's gap is typically 0.8 to 1.5 eV too narrow, and can close."], "values": {"filled_shells": {"Ag 4d": {"electrons_per_atom": 9.7, "centre_eV": -2.67, "lower_mark_eV": -4.6, "upper_mark_eV": -1.0}, "Ge 4s": {"electrons_per_atom": 0.6, "centre_eV": -7.86, "lower_mark_eV": -8.2, "upper_mark_eV": -4.4}, "Ge 4p": {"electrons_per_atom": 0.9, "centre_eV": -4.94, "lower_mark_eV": -6.2, "upper_mark_eV": -1.4}, "O 2p": {"electrons_per_atom": 5.0, "centre_eV": -3.47, "lower_mark_eV": -6.2, "upper_mark_eV": -0.7}}, "shares_within_0.3_eV_of_the_valence_band_top_percent": {"O 2p": 49, "Ag 4d": 46, "Ge 4p": 1, "the rest": 4}, "shares_within_0.3_eV_of_the_conduction_band_bottom_percent": {"O 2p": 50, "Ag 4d": 39, "Ge 4p": 1, "Ge 4s": 1, "the rest": 9}, "shares_of_the_highest_filled_state_percent": {"O 2p": 51, "Ag 4d": 45, "the rest": 4}, "shares_of_the_lowest_empty_state_percent": {"O 2p": 33, "Ag 4d": 32, "Ge 4s": 2, "Ge 4p": 1, "the rest": 32}}, "structure": {"cell": {"a": 6.914, "c": 5.426}, "sites": [["Ag", "8c", 0.0944, 0.3121, 0], ["Ge", "2a", 0, 0, 0.435], ["O", "2a", 0, 0, 0.0993], ["O", "8c", 0.0887, 0.2474, 0.5086]], "relaxed_in": "r²SCAN", "starting_structure": "a calculated one from the Alexandria database"}, "ground_state": {"method": "r²SCAN", "program": "our DFT code", "energy_above_hull_meV_per_atom": 80, "magnetic_order": "none"}, "run_times": {"this_property": ["Our DFT code, r²SCAN single point with density of states (10 atoms, 7×7×7 k-mesh, 13×13×13 k-mesh for the density of states): 37 s on 16 vCPUs (Intel Xeon)."]}}